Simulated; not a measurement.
{"series": "OH replaced by X (0.8 per nm², or 1/8 for each (1×1) cell of the unreconstructed face), on Ge(100)-(2×1), with one OH and one H on each dimer, and every OH on the same side of the row", "what_changes": "the halogen X", "about": "These values are gathered from the members' own records, and the series may have further members that aren't given here. A pair of members is compared in the methods that have both. The methods disagree on it if two put it in opposite orders, each by more than any stated margin, and it's otherwise too close to tell if one is within that margin. Signs are counted likewise. A percentage is null where the mean size is within the margin. Agreement between methods doesn't show that they're right.", "quantities": [{"quantity": "the mean energy of OH(surface) + HX(g) → X(surface) + H₂O(g), in eV", "methods_and_checks": ["r²SCAN+rVV10, on the lowest structures that a search on learned potentials and DFT's relaxations found. A mean or a change counts from the starting surface. RPBE, rev-vdW-DF2 and HSE06 are single points on the r²SCAN+rVV10 structures and lattice, and of those only rev-vdW-DF2 has dispersion. The cell keeps the untreated lattice, so a modified layer can be strained. Energies have no zero-point, thermal or spin–orbit terms, and none is a barrier. Against measurements, r²SCAN+rVV10 overbound atoms on metals by a mean 12% of their bonds (28% for halogens), where RPBE erred by 5%, and its shifts of levels were off by 38%. Both missed our marks. No binding energy was checked on a semiconductor."], "members": [{"member": "F", "note": "The added atoms lie on the surface, and break none of its back bonds.", "r²SCAN+rVV10": -0.29, "RPBE": -0.33, "rev-vdW-DF2": -0.28, "HSE06": -0.29}, {"member": "Cl", "note": "The added atoms lie on the surface, and break none of its back bonds.", "r²SCAN+rVV10": -0.61, "RPBE": -0.57, "rev-vdW-DF2": -0.62, "HSE06": -0.61}], "agreement": {"margin": 0.03, "all methods": {"on_each_member's_sign": {"agree": 2, "disagree": 0}, "on_each_pair's_order": {"agree": 1, "disagree": 0}}, "RPBE against r²SCAN+rVV10": {"on_each_member's_sign": {"agree": 2, "disagree": 0}, "on_each_pair's_order": {"agree": 1, "disagree": 0}, "mean_difference": 0.0, "mean_absolute_difference_as_percent_of_the_mean_size": 8.9, "mean_absolute_difference_in_changes_between_members_as_percent_of_their_mean_size": 25.0}, "rev-vdW-DF2 against r²SCAN+rVV10": {"on_each_member's_sign": {"agree": 2, "disagree": 0}, "on_each_pair's_order": {"agree": 1, "disagree": 0}, "mean_difference": 0.0, "mean_absolute_difference_as_percent_of_the_mean_size": 2.2, "mean_absolute_difference_in_changes_between_members_as_percent_of_their_mean_size": 6.2}, "HSE06 against r²SCAN+rVV10": {"on_each_member's_sign": {"agree": 2, "disagree": 0}, "on_each_pair's_order": {"agree": 1, "disagree": 0}, "mean_difference": 0.0, "mean_absolute_difference_as_percent_of_the_mean_size": 0.0, "mean_absolute_difference_in_changes_between_members_as_percent_of_their_mean_size": 0.0}}}, {"quantity": "the rise of the vacuum level over the slab's inside, in eV", "methods_and_checks": ["r²SCAN+rVV10, on the lowest structures that a search on learned potentials and DFT's relaxations found. A mean or a change counts from the starting surface. RPBE, rev-vdW-DF2 and HSE06 are single points on the r²SCAN+rVV10 structures and lattice, and of those only rev-vdW-DF2 has dispersion. The cell keeps the untreated lattice, so a modified layer can be strained. Energies have no zero-point, thermal or spin–orbit terms, and none is a barrier. Against measurements, r²SCAN+rVV10 overbound atoms on metals by a mean 12% of their bonds (28% for halogens), where RPBE erred by 5%, and its shifts of levels were off by 38%. Both missed our marks. No binding energy was checked on a semiconductor."], "members": [{"member": "F", "r²SCAN+rVV10": 0.26, "RPBE": 0.25, "rev-vdW-DF2": 0.25, "HSE06": 0.27}, {"member": "Cl", "r²SCAN+rVV10": 0.29, "RPBE": 0.29, "rev-vdW-DF2": 0.28, "HSE06": 0.29}], "agreement": {"margin": 0.03, "all methods": {"on_each_member's_sign": {"agree": 2, "disagree": 0}, "on_each_pair's_order": {"agree": 0, "disagree": 0, "too_close_to_tell": 1}}, "RPBE against r²SCAN+rVV10": {"on_each_member's_sign": {"agree": 2, "disagree": 0}, "on_each_pair's_order": {"agree": 0, "disagree": 0, "too_close_to_tell": 1}, "mean_difference": -0.005, "mean_absolute_difference_as_percent_of_the_mean_size": 1.8, "mean_absolute_difference_in_changes_between_members_as_percent_of_their_mean_size": null}, "rev-vdW-DF2 against r²SCAN+rVV10": {"on_each_member's_sign": {"agree": 2, "disagree": 0}, "on_each_pair's_order": {"agree": 0, "disagree": 0, "too_close_to_tell": 1}, "mean_difference": -0.01, "mean_absolute_difference_as_percent_of_the_mean_size": 3.6, "mean_absolute_difference_in_changes_between_members_as_percent_of_their_mean_size": null}, "HSE06 against r²SCAN+rVV10": {"on_each_member's_sign": {"agree": 2, "disagree": 0}, "on_each_pair's_order": {"agree": 0, "disagree": 0, "too_close_to_tell": 1}, "mean_difference": 0.005, "mean_absolute_difference_as_percent_of_the_mean_size": 1.8, "mean_absolute_difference_in_changes_between_members_as_percent_of_their_mean_size": null}}}, {"quantity": "the energy to take off GeX(g), in eV", "methods_and_checks": ["r²SCAN+rVV10. Each value is one local removal from the lowest structure that a search found, with ligands from within 5 Å. What stays behind was only relaxed, so a value is an upper bound, and can jump by several eV between members with the atom that was within reach and how well its hole heals. All the methods share those structures, so their agreement doesn't make such a jump a trend in etching. None has been checked against a measurement. RPBE, rev-vdW-DF2 and HSE06 are single points on the r²SCAN+rVV10 structures and lattice, and of those only rev-vdW-DF2 has dispersion. The cell keeps the untreated lattice, so a modified layer can be strained. Energies have no zero-point, thermal or spin–orbit terms, and none is a barrier."], "members": [{"member": "F", "note": "Bonds cut: 3 Ge–Ge. It had 1 of its 1 ligand already. For this product no atom was tried with its neighbours' ligands, which could cost less.", "r²SCAN+rVV10": 4.95, "RPBE": 3.66, "rev-vdW-DF2": 4.2, "HSE06": 4.76}, {"member": "Cl", "note": "Bonds cut: 3 Ge–Ge. It had 1 of its 1 ligand already. For this product no atom was tried with its neighbours' ligands, which could cost less.", "r²SCAN+rVV10": 5.04, "RPBE": 3.66, "rev-vdW-DF2": 4.32, "HSE06": 4.8}], "agreement": {"margin": 0.03, "all methods": {"on_each_member's_sign": {"agree": 2, "disagree": 0}, "on_each_pair's_order": {"agree": 0, "disagree": 0, "too_close_to_tell": 1}}, "RPBE against r²SCAN+rVV10": {"on_each_member's_sign": {"agree": 2, "disagree": 0}, "on_each_pair's_order": {"agree": 0, "disagree": 0, "too_close_to_tell": 1}, "mean_difference": -1.33, "mean_absolute_difference_as_percent_of_the_mean_size": 26.7, "mean_absolute_difference_in_changes_between_members_as_percent_of_their_mean_size": 100.0}, "rev-vdW-DF2 against r²SCAN+rVV10": {"on_each_member's_sign": {"agree": 2, "disagree": 0}, "on_each_pair's_order": {"agree": 1, "disagree": 0}, "mean_difference": -0.735, "mean_absolute_difference_as_percent_of_the_mean_size": 14.7, "mean_absolute_difference_in_changes_between_members_as_percent_of_their_mean_size": 33.3}, "HSE06 against r²SCAN+rVV10": {"on_each_member's_sign": {"agree": 2, "disagree": 0}, "on_each_pair's_order": {"agree": 1, "disagree": 0}, "mean_difference": -0.215, "mean_absolute_difference_as_percent_of_the_mean_size": 4.3, "mean_absolute_difference_in_changes_between_members_as_percent_of_their_mean_size": 55.6}}}]}